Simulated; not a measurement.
{"formula": "Cu2ZnGeSe4", "space_group": "I-42m", "property": "point defect", "of": {"defect": "Al on Ge's site"}, "method": {"name": "HSE06 supercell at one k-point, with the atoms relaxed from where r²SCAN left them after a search in PBEsol, and corrected for its size, with r²SCAN's changes of energy in a larger supercell of 128 atoms", "program": "VASP 6.6.1, with our DFT code for the band gap and the permittivities, our DFT code for the step to the valence-band top and the gap's change on relaxing, and pydefect 0.10.1 for the correction", "known_error": "Only two deep acceptors' levels were checked, which were 0.06 and 0.13 eV deeper than measured; those tests had no larger supercell, no relaxation in the hybrid and no host whose gap r²SCAN closes. Any check of this hybrid's levels against measurement, here or in the notes, used r²SCAN's step from the supercell's highest filled level to the valence-band top. None was repeated with the hybrid's own step, which is used here. That step is calculated in our DFT code, and is taken to be the same in VASP."}, "notes": ["Only the nearest neighbours are listed, so longer bonds may be left out.", "The remaining notes are on the crystal's structure and ground state.", "Another structure of this formula, one from our own calculations in space group I-4, lies 5 meV per atom below the crystal.", "r²SCAN puts Cu's and Ag's filled d levels too high, so such a compound's gap is typically 0.6 to 1.1 eV too narrow, and can close."], "caution": "Some of these results are doubtful; see the notes after them.", "values": {"host_band_gap_eV": 0.92, "stable_charges": [0, -1], "transition_levels": [{"charges": "0/-1", "above_valence_band_eV": null, "below_conduction_band_eV": null}]}, "structure": {"cell": {"a": 5.58, "c": 11.187}, "sites": [["Cu", "4d", 0, 0.5, 0.25], ["Zn", "2a", 0, 0, 0], ["Ge", "2b", 0, 0, 0.5], ["Se", "8i", 0.2451, 0.2451, 0.3709]], "relaxed_in": "r²SCAN", "starting_structure": "a calculated one from the Materials Project"}, "ground_state": {"method": "r²SCAN", "program": "our DFT code", "energy_above_hull_meV_per_atom": 8, "magnetic_order": "none"}, "notes_on_the_results": {"notes": ["Charges from +1 to −1 were calculated, in a supercell of 48 atoms whose images lie 10.4 Å apart. There, at one mean-value k-point, away from Γ, VASP relaxed seven defect structures with PBEsol, and then, with r²SCAN, the best at each charge that the defect held. A relaxation stops, often at its first step in the second functional, once it is predicted to gain under 4 meV more in the first or 8 meV in the second, and that gain is counted. One that runs out of steps may have up to 50 meV left. The size correction (after Kumagai and Oba) uses a static permittivity of 12.8 to 13.3 by axis, from our DFT code's perturbation theory with r²SCAN. That functional gives this crystal a direct gap of only 0.09 eV, so the permittivity is a rough one, from a coarse k-mesh that avoids the points of high symmetry.", "VASP then relaxed the perfect cell and two of the defect's structures in HSE06, on the same lattice. The perfect cell's atoms moved by up to 0.04 Å, which gained 0.13 eV, and the defect's structures were given the same moves beforehand. The valence-band top is the perfect cell's highest level, moved by HSE06's own step from its k-point to the true top. The gap of 0.92 eV is HSE06's by our DFT code on r²SCAN's structure, plus the 0.12 eV by which relaxing widened it in the crystal's own cell. The step from the perfect cell's highest filled level to the valence-band top is 0.37 eV, by two HSE06 runs in our DFT code: the relaxed perfect supercell at its one k-point, and the crystal's own cell on a k-mesh, with its atoms given that part of the supercell's moves which keeps the crystal's symmetry. Having only one k-point shifts that level, usually downwards through the exact exchange, and counting the step from it cancels that error.", "A carrier that is widely spread in r²SCAN isn't shown to be localised in the hybrid. In so small a cell its exchange with itself and the size correction then make its level too deep, so that isn't settled. In our tests such acceptors came out 0.15 to 0.35 eV deeper than measured.", "With r²SCAN, VASP also relaxed the states that are stable or nearly so in a larger supercell, of 128 atoms whose images lie 15.8 Å apart, and corrected them likewise. That changed their energies by −0.18 eV at 0 and −0.01 eV at −1. HSE06 wasn't run in that cell, and its energies at those charges are given the same changes.", "As the Fermi level rises through the gap, the defect's charge goes from 0 to −1. (0/−1) isn't settled, and came out 0.15 eV above the valence-band top and 0.77 eV below the conduction-band bottom. No positive state was found to be stable in the gap.", "Counting from the valence-band top, the study from r²SCAN's energies, in HSE06's gap of 0.80 eV on r²SCAN's structure, has (0/−1) shallow, about 0.04 eV from the valence-band top by a hydrogen-like model.", "At a charge of −1, it has 4 Se at 2.40 Å, where Ge had 4 Se at 2.38 Å. At a charge of 0, with one unpaired electron and 81% of the atoms' spin on four Cu and four Se, it has 4 Se at 2.39 to 2.43 Å, where Ge had 4 Se at 2.38 Å.", "The defect's own relaxation in HSE06 gained 0.03 eV at 0 and 0.02 eV at −1.", "The following capture's numbers are only for information, and aren't settled, since its level isn't. At a charge of 0 the defect can capture an electron from the conduction-band bottom, which frees 0.77 eV. The atoms then move, by 0.8 amu^½ Å in mass-weighted distance, and give 0.09 eV to phonons, so the emission peaks at 0.68 eV. Of that relaxation, 0.04 eV is the correction for the cell's size, mostly for the ions' polarisation beyond it. The motion and its forces are only those within the cell. They relax too little within the cell for the phonons' energy to be told from noise, but by a classical estimate the band is 0.16 eV wide at half its height at 300 K. As it came, that energy is 28 meV, for a Huang–Rhys factor of 3.1, which is only for information. The two states' parabolas cross 1.4 eV up, which is the classical barrier to capture without light. Any error in HSE06's gap passes into these energies."]}, "run_times": {"this_property": ["Our DFT code, r²SCAN single point (8 atoms, 75 k-points): 7 s on 4 vCPUs (AMD EPYC).", "Our DFT code, HSE06 single point with band energies, 2 runs (8 atoms, 5×5×5 k-mesh): 74 s (bands at 2 k-points) and 80 s (bands at 3 k-points) on 16 vCPUs (AMD EPYC).", "Our DFT code, HSE06 single point (8 atoms, 5×5×5 k-mesh): 39 s on 16 vCPUs (AMD EPYC).", "Our DFT code, r²SCAN single point with band energies (8 atoms, 147 k-points, bands at 4 k-points): 9 s on 4 vCPUs (AMD EPYC).", "Our DFT code, r²SCAN DFPT permittivity and Born charges with their ground state (8 atoms, 75 k-points): 11 min on 4 vCPUs (AMD EPYC).", "Our DFT code, r²SCAN DFPT Γ-point phonons with their ground state (8 atoms, 75 k-points): 12 min on 16 vCPUs (AMD EPYC).", "pydefect, finite-size charge corrections, 10 runs: 2 to 3 s each on 4 vCPUs (AMD EPYC), summing to 23 s.", "Our DFT code, HSE06 single point of the perfect supercell for the step to the valence-band top (48 atoms, 1 k-point): 35 s on 16 vCPUs (Intel Xeon).", "Our DFT code, HSE06 single point with band edges, on the relaxed atoms, for the step to the valence-band top (8 atoms, 125 k-points): 43 s on 16 vCPUs (Intel Xeon).", "Our DFT code, HSE06 single point with band edges for the step to the valence-band top (8 atoms, 125 k-points): 14 s on 16 vCPUs (Intel Xeon).", "Its runs, timed or not, include those on the perfect crystal, and the semilocal search for the defect's structures."]}}